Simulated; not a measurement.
{"formula": "CaLaAu2Sb2", "space_group": "P6_3/mmc", "property": "Mössbauer parameters", "of": {"nucleus": "121Sb"}, "method": {"name": "r²SCAN+rVV10", "program": "dft", "known_error": "In our tests its isomer shifts missed 16 measured ones by 0.5 mm/s on average, and its quadrupole couplings missed 83 measured ones of various elements, three of them Sb's, by 10% in the median."}, "notes": ["The parameters are for atoms at rest. Velocities are for the γ ray of 37.13 keV. The coupling is eQVzz, for the ground level's tabulated quadrupole moment Q of −543 mb (Stone, IAEA, INDC(NDS)-0833, 2021).", "The isomer shift is against InSb, from the density at the nucleus by a straight line that is fitted to the measured shifts of 16 sites. In our tests that line put InSb itself at +0.47 mm/s, and not at zero. How well it ranks similar crystals hasn't been tested.", "Spin–orbit coupling is left out, which can move the gradients at and beside Au and Sb. In our tests it moved some heavy elements' by next to nothing, and Bi's in Bi₂Se₃ by over half."], "values": {"sites": {"Sb": {"isomer_shift_mm_per_s": 1.32, "quadrupole_coupling_mm_per_s": 7.08, "Vzz_1e21_V_per_m2": -16.2, "asymmetry": 0, "Vzz_axis": "along c"}}}, "structure": {"cell": {"a": 4.616, "c": 16.989}, "sites": [["Ca", "2a", 0, 0, 0], ["La", "2b", 0, 0, 0.25], ["Au", "4f", "1/3", "2/3", 0.1486], ["Sb", "4f", "1/3", "2/3", 0.613]], "relaxed_in": "r²SCAN+rVV10", "starting_structure": "a calculated one, made by putting other elements into a structure from the Materials Project or the Crystallography Open Database and relaxing it with the learned potential PET-OMat"}, "ground_state": {"method": "r²SCAN+rVV10", "program": "dft", "energy_above_hull_meV_per_atom": 20, "magnetic_order": "none"}, "notes_on_the_results": {"notes": ["By Löwdin's projections, Sb's valence shell holds 1.61 s and 3.98 p electrons, of which the p orbital along the axis of Vzz holds 1.41 electrons, and the two across it 1.28 each on average. These counts move charge from anions to cations, so they compare only between sites with like neighbours, and to about 0.03 electron. In our tests an imbalance of under 0.2 electron followed the gradient poorly. In a few test crystals an s electron was worth about −19 mm/s of shift, and a p electron +1."]}, "run_times": {"this_property": ["r²SCAN+rVV10 single point with electric field gradients (12 atoms, 784 k-points): 17 s on 16 vCPUs (AMD EPYC).", "r²SCAN+rVV10 single point with electric field gradients (12 atoms, 363 k-points): 25 s on 4 vCPUs (AMD EPYC).", "r²SCAN+rVV10 single point (12 atoms, 363 k-points): 36 s on 4 vCPUs (AMD EPYC).", "Together these used 8.6 vCPU-minutes."]}}